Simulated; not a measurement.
{"formula": "Sr2Pd3CuZn4", "space_group": "P-4m2", "property": "Bader charges", "method": {"name": "r²SCAN, with Bader's analysis of the density", "program": "our DFT code", "known_error": "In our tests on over 100 crystals, our DFT code's and VASP's mean charges of an element differed by 0.01 e in the median, and by about 0.3 e at most, in perchlorates, where our DFT code's match a calculation with all the electrons."}, "notes": ["Sites are numbered by element in the order of the structure's list, and are given only where an element's atoms differ by 0.05 e or more.", "A Bader charge is not an oxidation state: in a salt it's usually smaller, and in an alloy it also counts how the atoms share the space.", "Our own script averages the atoms' charges, and gives any maximum of the density on a bond between two like atoms of a non-metal or metalloid to those atoms.", "Electrons between the atoms, as in an electride, count as an atom's unless the density has a maximum there."], "values": {"mean_charges_e": {"Sr": 1.41, "Pd": -0.93, "Cu": -0.32, "Zn": 0.07}, "charges_of_unlike_sites_e": {"Pd1": -0.81, "Pd2": -0.99, "Zn1": 0.15, "Zn2": 0.15, "Zn3": -0.01}, "mean_basin_volumes_Å3": {"Sr": 18.7, "Pd": 24.3, "Cu": 18.0, "Zn": 16.7}}, "structure": {"cell": {"a": 4.381, "c": 10.168}, "sites": [["Sr", "2g", 0, 0.5, 0.2456], ["Pd", "1a", 0, 0, 0], ["Pd", "2g", 0, 0.5, 0.628], ["Cu", "1b", 0.5, 0.5, 0], ["Zn", "1c", 0.5, 0.5, 0.5], ["Zn", "1d", 0, 0, 0.5], ["Zn", "2g", 0, 0.5, 0.8785]], "relaxed_in": "r²SCAN", "starting_structure": "a calculated one from the Alexandria database"}, "ground_state": {"method": "r²SCAN", "program": "our DFT code", "energy_above_hull_meV_per_atom": 38, "magnetic_order": "none"}, "run_times": {"this_property": ["Our DFT code, r²SCAN single point with Bader charges (10 atoms, 432 k-points): 52 s on 4 vCPUs (AMD EPYC)."]}}